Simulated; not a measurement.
{"formula": "HfBe5", "space_group": "P6/mmm", "property": "Seebeck coefficient against doping and temperature", "of": {"carriers": "electrons"}, "method": {"name": "Boltzmann equation at a constant relaxation time, on r²SCAN's bands with spin–orbit coupling", "program": "The DFT code and BoltzTraP2 26.3.1", "known_error": "In our tests on six undoped semimetals at 300 K, it had the wrong sign in four, and missed the measured coefficients by 9 to 177 μV/K. In later tests with the DFT code on ScAs and WSi₂, whose bands overlap by over 1 eV, it had the right signs, and missed their small coefficients by up to 7 μV/K. Our only test on a doped crystal whose bands overlap by over 0.1 eV in r²SCAN was Cu₃SbSe₄, which is really a semiconductor, and there it missed measured coefficients by up to 340 μV/K."}, "notes": ["Each mass is that of one parabolic band with as many electrons and the same conductivity or Seebeck coefficient. Those are of the electrons alone, and count the undoped crystal's own among them.", "The values without an axis are for grains of all orientations side by side.", "While one sign of carrier conducts, the coefficient depends on how the relaxation time changes with energy, and not on its length. The second set of values has scattering in proportion to the density of states, which in doped crystals missed measurements by more, nearly always falling short, and sometimes had the wrong sign. Among undoped semimetals it had the measured sign in CoSi, NbP, NbAs, TaAs and ScAs, but on r²SCAN's bands not in Fe₂VAl.", "Doping only moves the Fermi level in the static crystal's bands, which is crude at 10²¹ per cm³. Phonon drag and polarons are left out, and whether the crystal can be so doped or so heated isn't calculated."], "caution": "Some of these results are doubtful; see the notes after them.", "structure": {"cell": {"a": 4.52, "c": 3.432}, "sites": [["Hf", "1a", 0, 0, 0], ["Be", "2c", "1/3", "2/3", 0], ["Be", "3g", 0.5, 0, 0.5]], "relaxed_in": "r²SCAN", "starting_structure": "a calculated one from the Materials Project"}, "values": {"net_doping_per_cm3": [1e+18, 1e+19, 1e+20, 1e+21], "seebeck_coefficient_microvolt_per_K": {"300 K": [10, 10, 10, 9], "600 K": [16, 16, 16, 13], "900 K": [17, 17, 17, 12]}, "seebeck_coefficient_with_scattering_by_density_of_states_microvolt_per_K": {"300 K": [-14, -14, -15, -23], "600 K": [-11, -12, -13, -21], "900 K": [-10, -10, -11, -18]}, "seebeck_coefficient_by_axis_microvolt_per_K": {"a": {"300 K": [10, 10, 10, 9], "600 K": [15, 15, 15, 12], "900 K": [16, 16, 16, 11]}, "c": {"300 K": [10, 10, 10, 9], "600 K": [17, 17, 17, 13], "900 K": [19, 19, 19, 13]}}, "conductivity_over_relaxation_time_1e18_per_ohm_m_s": {"300 K": [290, 290, 290, 270], "600 K": [290, 290, 290, 280], "900 K": [300, 300, 300, 290]}, "conductivity_over_relaxation_time_by_axis_1e18_per_ohm_m_s": {"a": {"300 K": [290, 290, 290, 280], "600 K": [290, 290, 290, 280], "900 K": [300, 300, 300, 290]}, "c": {"300 K": [280, 280, 280, 270], "600 K": [290, 290, 290, 280], "900 K": [300, 300, 300, 290]}}, "undoped_seebeck_coefficient_microvolt_per_K": {"300 K": 10, "600 K": 16, "900 K": 17}, "undoped_seebeck_coefficient_with_scattering_by_density_of_states_microvolt_per_K": {"300 K": -14, "600 K": -11, "900 K": -10}, "undoped_seebeck_coefficient_by_axis_microvolt_per_K": {"a": {"300 K": 10, "600 K": 15, "900 K": 16}, "c": {"300 K": 10, "600 K": 17, "900 K": 19}}, "undoped_conductivity_over_relaxation_time_1e18_per_ohm_m_s": {"300 K": 290, "600 K": 290, "900 K": 300}, "undoped_conductivity_over_relaxation_time_by_axis_1e18_per_ohm_m_s": {"a": {"300 K": 290, "600 K": 290, "900 K": 300}, "c": {"300 K": 290, "600 K": 290, "900 K": 300}}, "undoped_carriers_of_each_sign_per_cm3": {"300 K": 2.1e+21, "600 K": 2.2e+21, "900 K": 2.3e+21}, "fermi_level_above_the_conduction_band_bottom_eV": {"300 K": [0.8, 0.8, 0.81, 0.85], "600 K": [0.81, 0.81, 0.82, 0.86], "900 K": [0.82, 0.82, 0.82, 0.86]}, "conductivity_mass_in_electron_masses": {"300 K": [0.46, 0.46, 0.46, 0.48], "600 K": [0.46, 0.46, 0.47, 0.48], "900 K": [0.47, 0.47, 0.48, 0.49]}, "seebeck_mass_in_electron_masses": {"300 K": [1.0, 1.0, 1.0, 1.1], "600 K": [1.1, 1.1, 1.1, 1.2], "900 K": [1.2, 1.2, 1.2, 1.3]}, "overlap_of_these_bands_eV": 1.41}, "ground_state": {"method": "r²SCAN", "program": "dft", "energy_above_hull_meV_per_atom": 0, "magnetic_order": "none"}, "notes_on_the_results": {"notes": ["The undoped crystal's own electrons and holes change the coefficient by 10 μV/K or more up to 10²¹ per cm³ at 300 K, up to 10²¹ at 600 K and up to 10²¹ at 900 K, and the second set's often at heavier doping and lower temperature too. Those values, of which some even have their sign reversed, hang on the overlap, and on giving electrons and holes the same relaxation time. HSE06 gives these bands no gap.", "The bands have an overlap of 1.41 eV, against an overlap of 1.62 eV without spin–orbit coupling. A narrow gap or an overlap can change much with the method, and these results with it.", "Within 0.3 eV of their bottom, the conduction bands have minima at a point near k = (0, 0, 0.04) (2 valleys) and at a point near k = (0.33, 0.33, 0.06) (4 valleys, 0.29 eV higher). Here k is in the reciprocal axes of the conventional cell. Valleys with a barrier of under 15 meV between them count as one.", "BoltzTraP2 interpolated the bands from 765 k-points that symmetry leaves distinct, and misses further points in and around the overlap by about 4 meV.", "If the real crystal has a gap, even HSE06 may leave it too narrow or closed, since the structure was relaxed without one, which can move the bonds that set it.", "The undoped values hang on the overlap, and the coefficient above all on the assumption that electrons and holes have the same relaxation time. At 300, 600 and 900 K the two sets disagree even in its sign, so the bands alone don't settle it.", "No doping that was calculated gives the coefficient the carriers' own sign, so they have no power factor."]}, "run_times": {"this_property": ["r²SCAN+SOC single point with band energies, 4 runs (6 atoms, 972 k-points): from 7 s (bands at 60 k-points) to 10 s (bands at 261 k-points) on 16 vCPUs (AMD EPYC), summing to 35 s.", "BoltzTraP2, band interpolation and Boltzmann transport (6 atoms, 7 bands, 765 irreducible k-points): 80 s on 4 vCPUs (AMD EPYC).", "BoltzTraP2, band interpolation and search for valleys (6 atoms, 7 bands, 765 irreducible k-points): 71 s on 4 vCPUs (AMD EPYC).", "Together these used 19 vCPU-minutes."]}}